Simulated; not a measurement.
{"material": "amorphous Hf₀.₆Sc₀.₄O₁.₈ on InP", "family": "amorphous insulators on silicon, germanium and other cubic channels", "design": {"channel": "InP", "host": "Hf", "guest": "Sc", "share": 0.4, "nitrogen": 0}, "what": "one cell of amorphous Hf₀.₆Sc₀.₄O₁.₈", "formula": "Hf21Sc14O63", "method": "Quenched from the melt with the learned potential PET-MAD, which also gave the vibrations, and relaxed with its cell in r²SCAN (our DFT code). The gap with vibrations is from one snapshot, so its difference from the gap at rest is noisy. A gap is at Γ. It passes over one filled level for every 20 anions, and up to as many empty ones that are spread over fewer than ten atoms. The optical permittivity is from r²SCAN in VASP.", "check_against_measurements": {"summary": "This method failed its check, against internal photoemission from one group on 12 channels and photoemission from seven groups on silicon. Between channels, a change in the insulator's conduction edge over the channel's valence edge was 0.68 eV off (root mean square), where 0.5 was allowed and predicting no change gives 0.70. A change of insulator was 0.69 eV off for electrons, against 0.64, and 0.87 for holes, against 0.92. Without silica, both were about twice as far off as predicting no change. Against internal photoemission, the conduction edges of insulators other than silica lay 0.5 eV too low on silicon, on average, and 0.5 eV too high on germanium. Barriers for holes were 0.7 eV too high on average, and Al₂O₃'s and HfO₂'s on silicon 0.9 to 2.3 eV too high. Nine of the alloy channels weren't compared, SiGe among them. The channel's gap, which the barrier for electrons subtracts, is unchecked, as are the density, the permittivity and the bonds.", "properties": {}}, "caveats": ["By our own rule, a cell is partly crystallised if its cations' strongest Bragg peak is over half a perfect crystal's. Glassy ones have 0.15 to 0.4 of it, and some lie between.", "The hybrid's gaps of these glasses can miss those of real films by about 2 eV either way. Silica's is 9.9 eV against a measured 8.9 (Afanas'ev and Stesmans, 2000)."], "quench_ps": 13.8, "partly_crystallised": false, "density_g_cm3": 7.111, "optical_permittivity_zz": 4.174, "gap_ev": {"r2scan": 4.334, "hse06": 5.53, "dielectric_dependent_pbe0": 6.191, "dielectric_dependent_pbe0_with_vibrations": 5.945}, "cations": {"Hf": {"anions_around": 6.19, "median_bond_angstrom": 2.098}, "Sc": {"anions_around": 6.071, "median_bond_angstrom": 2.127}}, "largest_force_left_ev_angstrom": 0.046, "structure_from_learned_potential": {"lattice_angstrom": [[10.865, 0.0, 0.0], [0.0, 10.865, 0.0], [0.0, 0.0, 10.865]], "sites_fractional": [["O", 0.2092, 0.51, 0.0828], ["Hf", 0.0706, 0.838, 0.2421], ["Hf", 0.7745, 0.013, 0.7167], ["Hf", 0.8813, 0.6123, 0.3423], ["O", 0.8635, 0.3041, 0.5359], ["O", 0.9136, 0.1252, 0.7723], ["O", 0.9578, 0.6864, 0.1746], ["Hf", 0.1815, 0.6014, 0.6995], ["Hf", 0.1668, 0.4372, 0.4523], ["Sc", 0.8091, 0.7808, 0.0623], ["O", 0.0316, 0.6959, 0.6621], ["O", 0.2585, 0.6041, 0.5261], ["Hf", 0.4915, 0.4649, 0.4254], ["Sc", 0.5981, 0.5693, 0.1112], ["O", 0.6519, 0.7035, 0.9827], ["O", 0.6536, 0.1593, 0.0151], ["O", 0.958, 0.7689, 0.3877], ["O", 0.1772, 0.0285, 0.9387], ["Hf", 0.5926, 0.7846, 0.2926], ["O", 0.2419, 0.0469, 0.2683], ["Sc", 0.4273, 0.8708, 0.7401], ["Hf", 0.8628, 0.9267, 0.4423], ["O", 0.5638, 0.4376, 0.2588], ["O", 0.5719, 0.1178, 0.423], ["O", 0.0384, 0.8696, 0.8277], ["Sc", 0.9709, 0.0115, 0.9268], ["O", 0.6518, 0.4082, 0.7859], ["O", 0.3741, 0.1589, 0.9437], ["O", 0.4731, 0.7759, 0.5977], ["Hf", 0.7988, 0.4945, 0.8852], ["O", 0.9275, 0.9285, 0.1107], ["O", 0.8955, 0.6615, 0.9319], ["Sc", 0.6153, 0.3029, 0.1328], ["O", 0.7729, 0.5657, 0.4837], ["O", 0.4297, 0.9778, 0.1243], ["O", 0.483, 0.7145, 0.1551], ["Hf", 0.5402, 0.1404, 0.8714], ["O", 0.434, 0.2602, 0.7566], ["O", 0.107, 0.2601, 0.4711], ["O", 0.6711, 0.8942, 0.1457], ["O", 0.2139, 0.7547, 0.3113], ["Sc", 0.1973, 0.8351, 0.9101], ["O", 0.7512, 0.2443, 0.2361], ["O", 0.1153, 0.4348, 0.6358], ["O", 0.6287, 0.1292, 0.7027], ["Hf", 0.0548, 0.2919, 0.9974], ["O", 0.5661, 0.5321, 0.5968], ["O", 0.3832, 0.7771, 0.922], ["Hf", 0.7416, 0.199, 0.4167], ["O", 0.698, 0.838, 0.6929], ["O", 0.6258, 0.3277, 0.5057], ["Sc", 0.2816, 0.0925, 0.0843], ["O", 0.4393, 0.2206, 0.1919], ["O", 0.7291, 0.6574, 0.2267], ["O", 0.1938, 0.2613, 0.1089], ["O", 0.4499, 0.4654, 0.0391], ["O", 0.3887, 0.0458, 0.6934], ["O", 0.1443, 0.7848, 0.0761], ["Hf", 0.0072, 0.2625, 0.6622], ["O", 0.5432, 0.9571, 0.8722], ["O", 0.9124, 0.898, 0.6238], ["O", 0.0264, 0.9884, 0.3673], ["O", 0.3173, 0.438, 0.338], ["O", 0.1198, 0.2691, 0.8283], ["Hf", 0.5248, 0.8492, 0.0241], ["Sc", 0.4737, 0.4352, 0.7258], ["Hf", 0.7507, 0.4325, 0.6197], ["Sc", 0.792, 0.0732, 0.1379], ["O", 0.9368, 0.1644, 0.039], ["Hf", 0.1691, 0.0832, 0.4474], ["Sc", 0.2598, 0.1443, 0.7946], ["O", 0.8144, 0.9202, 0.8863], ["Hf", 0.6451, 0.7036, 0.5816], ["O", 0.3463, 0.136, 0.4577], ["Hf", 0.0588, 0.6081, 0.0387], ["O", 0.1261, 0.095, 0.6421], ["Hf", 0.4764, 0.1872, 0.5805], ["O", 0.7848, 0.0342, 0.3155], ["O", 0.5034, 0.6529, 0.3998], ["Hf", 0.4316, 0.0653, 0.3024], ["O", 0.9622, 0.4477, 0.0011], ["O", 0.8035, 0.0744, 0.5405], ["O", 0.3444, 0.5395, 0.7916], ["O", 0.8893, 0.3911, 0.757], ["O", 0.4553, 0.8886, 0.3632], ["O", 0.3964, 0.3608, 0.5546], ["Sc", 0.8799, 0.7604, 0.7645], ["O", 0.1573, 0.6411, 0.8865], ["O", 0.0243, 0.5006, 0.3613], ["O", 0.713, 0.8072, 0.4367], ["Sc", 0.3331, 0.3814, 0.1625], ["Sc", 0.0997, 0.8811, 0.6487], ["Hf", 0.3303, 0.7661, 0.449], ["O", 0.2521, 0.7993, 0.7252], ["O", 0.2238, 0.907, 0.5079], ["O", 0.7076, 0.4389, 0.035], ["O", 0.7692, 0.6078, 0.7203], ["Sc", 0.3368, 0.5926, 0.9658]]}, "structure_after_r2scan": {"lattice_angstrom": [[10.632, -0.368, -0.109], [-0.368, 10.816, 0.142], [-0.109, 0.142, 10.952]], "sites_fractional": [["O", 0.2021, 0.4945, 0.0792], ["Hf", 0.0923, 0.8599, 0.2425], ["Hf", 0.7612, 0.0052, 0.7209], ["Hf", 0.8819, 0.6225, 0.3471], ["O", 0.8562, 0.3127, 0.5402], ["O", 0.9076, 0.1206, 0.7786], ["O", 0.9573, 0.6852, 0.1782], ["Hf", 0.1757, 0.6032, 0.7062], ["Hf", 0.1597, 0.4407, 0.4574], ["Sc", 0.8189, 0.7828, 0.0672], ["O", 0.0201, 0.6884, 0.6721], ["O", 0.248, 0.6038, 0.5316], ["Hf", 0.4852, 0.4615, 0.4229], ["Sc", 0.5965, 0.5741, 0.1059], ["O", 0.6523, 0.715, 0.9831], ["O", 0.6723, 0.1715, 0.0212], ["O", 0.9624, 0.7842, 0.3876], ["O", 0.1901, 0.026, 0.9337], ["Hf", 0.5871, 0.7846, 0.2836], ["O", 0.2366, 0.0109, 0.25], ["Sc", 0.4467, 0.8731, 0.7327], ["Hf", 0.8616, 0.9319, 0.4438], ["O", 0.5433, 0.4355, 0.2514], ["O", 0.5668, 0.1072, 0.4292], ["O", 0.0407, 0.8708, 0.8267], ["Sc", 0.9801, 0.0138, 0.9266], ["O", 0.638, 0.3764, 0.7977], ["O", 0.4026, 0.1548, 0.9367], ["O", 0.4605, 0.7664, 0.592], ["Hf", 0.8031, 0.4825, 0.8903], ["O", 0.9427, 0.9347, 0.1125], ["O", 0.8966, 0.6565, 0.941], ["Sc", 0.6234, 0.3013, 0.1422], ["O", 0.7714, 0.5707, 0.4916], ["O", 0.4481, 0.9764, 0.1248], ["O", 0.4799, 0.7153, 0.1434], ["Hf", 0.5702, 0.178, 0.8616], ["O", 0.4251, 0.2527, 0.7444], ["O", 0.0946, 0.2597, 0.4812], ["O", 0.6866, 0.8988, 0.1439], ["O", 0.2089, 0.7407, 0.3085], ["Sc", 0.2037, 0.8354, 0.9066], ["O", 0.7612, 0.2558, 0.2488], ["O", 0.1076, 0.4325, 0.6414], ["O", 0.6327, 0.1398, 0.6871], ["Hf", 0.077, 0.304, 0.9962], ["O", 0.5622, 0.5234, 0.6015], ["O", 0.3952, 0.7914, 0.9109], ["Hf", 0.7404, 0.1977, 0.4242], ["O", 0.6659, 0.8323, 0.6994], ["O", 0.6165, 0.328, 0.4971], ["Sc", 0.3016, 0.0925, 0.0755], ["O", 0.4433, 0.2121, 0.19], ["O", 0.7237, 0.6612, 0.2318], ["O", 0.2126, 0.2504, 0.1059], ["O", 0.4452, 0.4694, 0.03], ["O", 0.383, 0.0362, 0.6751], ["O", 0.1509, 0.7888, 0.0751], ["Hf", 0.9992, 0.2618, 0.666], ["O", 0.5754, 0.9839, 0.8616], ["O", 0.895, 0.886, 0.6283], ["O", 0.0208, 0.01, 0.3622], ["O", 0.3066, 0.4378, 0.3386], ["O", 0.1285, 0.263, 0.8293], ["Hf", 0.5431, 0.8673, 0.0128], ["Sc", 0.4569, 0.4326, 0.7259], ["Hf", 0.7446, 0.4313, 0.6228], ["Sc", 0.8067, 0.0823, 0.1442], ["O", 0.9535, 0.1694, 0.0369], ["Hf", 0.1607, 0.0895, 0.4593], ["Sc", 0.2672, 0.1379, 0.7915], ["O", 0.8199, 0.908, 0.8885], ["Hf", 0.6329, 0.7016, 0.5748], ["O", 0.3392, 0.1453, 0.4346], ["Hf", 0.0581, 0.6095, 0.0494], ["O", 0.1235, 0.0858, 0.6434], ["Hf", 0.4694, 0.1858, 0.5727], ["O", 0.7773, 0.0397, 0.3203], ["O", 0.5069, 0.6479, 0.4017], ["Hf", 0.4287, 0.0546, 0.3005], ["O", 0.9628, 0.4426, 0.9978], ["O", 0.8141, 0.0756, 0.5468], ["O", 0.3402, 0.5416, 0.7953], ["O", 0.883, 0.3828, 0.7594], ["O", 0.4528, 0.8802, 0.3612], ["O", 0.3815, 0.3597, 0.553], ["Sc", 0.8734, 0.7556, 0.7761], ["O", 0.1569, 0.6416, 0.893], ["O", 0.0155, 0.5046, 0.3689], ["O", 0.707, 0.8101, 0.4352], ["Sc", 0.3428, 0.3825, 0.1675], ["Sc", 0.093, 0.8729, 0.6496], ["Hf", 0.3168, 0.7691, 0.4528], ["O", 0.2514, 0.7963, 0.719], ["O", 0.2071, 0.9041, 0.4978], ["O", 0.705, 0.4456, 0.0409], ["O", 0.761, 0.596, 0.7346], ["Sc", 0.338, 0.5991, 0.9674]]}, "run_times": ["r²SCAN and HSE06 on the channel's crystal in our DFT code (8 atoms): 28 s on 16 vCPUs (AMD EPYC).", "melt, quench and vibrations of the glass with PET-MAD, 6 runs (98 atoms): 1,134 to 1,281 s each on 4 vCPUs (Intel Xeon).", "r²SCAN relaxation of the glass in our DFT code, 6 runs (98 atoms): 154 to 332 s each on 16 vCPUs (AMD EPYC, Intel Xeon).", "levels of the glass in our DFT code, once with HSE06 and twice with dielectric-dependent PBE0, 6 runs (98 atoms): 350 to 711 s each on 16 vCPUs (AMD EPYC, Intel Xeon).", "melt and quench of the insulator on the channel with PET-MAD, 10 runs (240 atoms): 952 to 1,344 s each on 16 vCPUs (AMD EPYC, Intel Xeon).", "r²SCAN relaxation of the stack in our DFT code, 10 runs (240 atoms): 275 to 508 s each on 16 vCPUs (AMD EPYC, Intel Xeon)."]}